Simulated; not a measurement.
{"material": "HfRu on α-Ga₂O₃(0001)", "family": "contacts to zinc oxide and gallium oxide", "design": {"semiconductor": "alpha-Ga2O3", "face": "(0001)", "contact": "HfRu"}, "name": "HfRu on α-Ga₂O₃(0001)", "semiconductor": "alpha-Ga2O3", "semiconductor_face": "(0001)", "contact": "HfRu", "contact_structure": "relaxed from COD 1538250", "contact_space_group": "Pm-3m", "spin": "none, so any magnetic order is left out", "terminating_element": null, "segregated_element": null, "method": "Periodic cells of alternating semiconductor and contact, each with two interfaces and its own orientation of the contact, which takes the strain. The learned potential PET-MAD chose each cell's endings and arrangement. Our DFT code then relaxed all but the semiconductor's middle in r²SCAN (PAW, 480 eV). A barrier joins r²SCAN's Fermi level to the bulk's HSE06 band edges through the electrostatic potential in that middle, with spin–orbit coupling in the valence edge. It and the interface energy are means of the cell's two interfaces. The interface energy is against the bulk semiconductor and the strained contact, whose strain energy is the learned potential's, at the chemical potentials given, which are in the middle of any range that is left free, and against the pure element for any added atoms. That with no reservoir has each cell at the potentials that favour it least, of those that the two crystals allow. A relaxation has settled once its forces are under 0.12 eV/Å and the next step promises under 0.03 eV, or once they are under 0.35 eV/Å and two steps have gained under 0.03 eV.", "check_against_measurements": {"summary": "This method failed its comparison with measurements on such contacts. Against published electron barriers of 28 contacts on ZnO and β-Ga₂O₃, it was 0.57 eV off (root mean square), and 0.28 eV too low on average. The difference between two contacts was 0.75 eV off, which is worse than the 0.25 eV of predicting none, as it makes barriers vary with the metal far more than measured ones do. Compounds and interface energies are unchecked. That comparison came before the search was made to favour stoichiometric faces, and a rerun of most of its cases was still worse than predicting none. The calculated gaps of ZnO and β-Ga₂O₃ are only 2.50 and 4.19 eV, against a measured 3.35 (as quoted in Allen's thesis, University of Canterbury, 2008) and 4.88 (as quoted by Mock et al., Physical Review B 96, 245205, 2017), so hole barriers are probably too low. So these values are this method's, and aren't known to be a real contact's.", "properties": {}}, "notes": ["every interface is clean and at 0 K; the search lets the outer 3 to 4 Å of each crystal mix, which for a reactive metal can take up most or all of the contact, as that may be only 11 Å thick", "the search is short and can miss the lowest arrangement, and the barriers have no image lowering or band bending", "the k-mesh is shifted to leave out the zone's centre, so states at a band's very edge aren't sampled; a negative barrier means that the Fermi level lies in the band, and its size is rough", "VASP supplied the band edges' small steps from the k-mesh to the true extrema, and the spin–orbit shift", "in choosing the cells, any more or less O than a stoichiometric face has was priced at whichever end of the semiconductor's range of chemical potentials favours it least"], "caution": "Some of these results are doubtful; see the notes after them.", "electron_barrier_eV": -0.21, "hole_barrier_eV": 4.83, "hse06_band_gap_eV": 4.62, "interface_energy_J_per_m2": -0.04, "interface_energy_with_no_reservoir_J_per_m2": 0.92, "values_are": "means over the cells", "cells_without_a_result": 0, "barrier_standard_error_eV": 0.45, "barrier_standard_error_is": "from the difference between a cell's two interfaces", "chemical_potentials_against_the_elements_eV": {"Ga": -2.59, "O": -1.72, "Hf": -0.86, "Ru": -0.86}, "cells": [{"contact_face": "(111)", "contact_strains_percent": [-5.5, -5.5], "area_angstrom2": 64.5, "formula": "Ga59Hf30O90Ru24", "electron_barrier_eV": -0.21, "hole_barrier_eV": 4.83, "interface_energy_J_per_m2": -0.04, "rough_electron_barriers_at_the_semiconductors_upper_and_lower_faces_from_the_field_in_its_middle_eV": [0.24, -0.65], "k_mesh": [4, 4, 1], "largest_force_eV_per_angstrom": 0.096, "relaxation_settled": true, "thickest_mixed_layer_angstrom": 2.2, "contact_atoms": 54, "contact_atoms_over_3.6_angstrom_from_the_semiconductors": 24, "structure_from_the_learned_potential": {"lattice_angstrom": [[0.0, 8.633, 0.0], [-7.476, -4.317, 0.0], [1.383, -1.345, 37.161]], "species": ["Ru", "Ru", "Ru", "Ru", "Hf", "Hf", "Hf", "Hf", "Ru", "Ru", "Ru", "Ru", "Ga", "Ga", "Hf", "Hf", "Hf", "Hf", "Hf", "Hf", "Ga", "O", "O", "O", "O", "O", "O", "O", "O", "O", "Ga", "Ga", "Ga", "Ga", "Ga", "Ga", "O", "O", "O", "O", "O", "O", "O", "O", "O", "Ga", "Ga", "Ga", "Ga", "Ga", "Ga", "O", "O", "O", "O", "O", "O", "O", "O", "O", "Ga", "Ga", "Ga", "Ga", "Ga", "Ga", "O", "O", "O", "O", "O", "O", "O", "O", "O", "Ga", "Ga", "Ga", "Ga", "Ga", "Ga", "O", "O", "O", "O", "O", "O", "O", "O", "O", "Ga", "Ga", "Ga", "Ga", "Ga", "Ga", "O", "O", "O", "O", "O", "O", "O", "O", "O", "Ga", "Ga", "Ga", "Ga", "Ga", "Ga", "O", "O", "O", "O", "O", "O", "O", "O", "O", "Ga", "Ga", "Ga", "Ga", "Ga", "Ga", "O", "O", "O", "O", "O", "O", "O", "O", "O", "Ga", "Ga", "Ga", "Ga", "Ga", "Ga", "O", "O", "O", "O", "O", "O", "O", "O", "O", "Ga", "Ga", "Ga", "Ga", "Ga", "Ga", "O", "O", "O", "O", "O", "O", "O", "O", "Hf", "O", "Hf", "Hf", "Hf", "Ga", "Ga", "Ru", "Ru", "Ru", "Ru", "Hf", "Hf", "Hf", "Hf", "Ru", "Ru", "Ru", "Ru", "Hf", "Hf", "Hf", "Hf", "Ru", "Ru", "Ru", "Ru", "Hf", "Hf", "Hf", "Hf", "Ru", "Ru", "Ru", "Ru", "Hf", "Hf", "Hf", "Hf"], "cartesian_positions_angstrom": [[-0.05, 2.745, -14.814], [-0.036, 7.058, -14.721], [-3.807, 0.589, -14.672], [-3.805, 4.895, -14.668], [-6.278, 0.621, -13.719], [-2.565, 2.727, -13.686], [-2.519, 7.068, -13.673], [-6.28, 4.868, -13.669], [-1.285, 4.923, -12.778], [-5.024, -1.62, -12.736], [-1.373, 0.585, -12.692], [-4.978, 2.755, -12.466], [-0.045, 2.751, -12.361], [-0.029, 7.131, -12.079], [-3.876, 0.461, -11.726], [-3.64, 4.946, -11.714], [-7.112, 0.376, -10.6], [-6.369, -2.97, -10.461], [-1.808, 2.389, -10.442], [-2.136, 7.155, -10.224], [-5.027, 2.766, -9.955], [-3.236, 5.53, -9.626], [-3.443, -0.036, -9.607], [-0.73, 1.121, -9.305], [-0.974, 4.065, -9.247], [-5.924, 1.243, -9.029], [-5.706, -1.705, -9.021], [-5.808, 4.256, -8.95], [-0.695, 6.901, -8.9], [-3.23, 2.659, -8.878], [-4.888, -0.16, -8.251], [-2.536, 4.378, -8.183], [-0.062, 8.506, -8.035], [-5.118, -2.921, -7.584], [-7.401, 1.393, -7.526], [-2.567, 1.535, -7.392], [-4.161, -1.39, -6.922], [-1.644, -0.006, -6.889], [-4.033, 4.334, -6.854], [-1.73, 5.595, -6.83], [-6.488, -0.084, -6.798], [-4.297, 1.26, -6.791], [-6.799, -3.065, -6.734], [-1.711, 3.031, -6.737], [-6.735, 2.964, -6.691], [0.004, 2.863, -5.892], [-2.509, -1.463, -5.924], [-4.98, 2.884, -5.897], [-5.005, 0.008, -5.316], [-7.452, -4.325, -5.219], [-2.467, 4.321, -5.306], [-3.254, -0.126, -4.566], [-0.775, 1.557, -4.525], [-3.461, 2.864, -4.573], [-5.708, 4.19, -4.518], [-3.258, 5.88, -4.558], [-5.946, -1.465, -4.556], [-0.736, 4.194, -4.523], [-5.75, 1.571, -4.525], [-0.996, 7.184, -4.551], [-2.492, 1.439, -3.657], [-4.984, -2.878, -3.657], [0.0, 5.755, -3.657], [0.0, 2.878, -3.064], [-2.492, -1.439, -3.064], [-4.984, 2.878, -3.064], [-6.72, 0.128, -2.24], [-1.736, 2.75, -2.24], [-6.498, -2.878, -2.24], [-1.736, 0.128, -2.24], [-4.228, -1.567, -2.24], [-1.513, 5.755, -2.24], [-4.228, 4.445, -2.24], [-6.72, 2.75, -2.24], [-4.005, 1.439, -2.24], [-4.984, 0.0, -1.417], [-7.476, -4.316, -1.417], [-2.492, 4.316, -1.417], [-2.492, 1.439, -0.823], [-4.984, 5.755, -0.823], [-7.476, 1.439, -0.823], [-0.757, 1.311, 0.0], [-5.741, -1.311, 0.0], [-0.979, 4.316, 0.0], [-3.249, 5.627, 0.0], [-0.757, 7.322, 0.0], [-3.471, 0.0, 0.0], [-5.741, 1.311, 0.0], [-3.249, 3.006, 0.0], [-5.963, 4.316, 0.0], [0.0, 2.878, 0.823], [-2.492, -1.439, 0.823], [-4.984, 2.878, 0.823], [-4.984, 0.0, 1.417], [-7.476, -4.316, 1.417], [-2.492, 4.316, 1.417], [-4.228, 1.567, 2.24], [-6.72, -0.128, 2.24], [-4.005, -1.439, 2.24], [-6.72, -2.75, 2.24], [-1.736, -0.128, 2.24], [-6.498, 2.878, 2.24], [-1.736, 5.884, 2.24], [-4.228, 4.188, 2.24], [-1.513, 2.878, 2.24], [-2.492, 1.439, 3.064], [-4.984, -2.878, 3.064], [0.0, 5.755, 3.064], [0.0, 2.878, 3.657], [-2.492, -1.439, 3.657], [-4.984, 2.878, 3.657], [-5.754, -1.579, 4.512], [-3.244, 0.132, 4.511], [-5.948, 1.44, 4.533], [-0.757, 7.072, 4.514], [-5.737, 4.44, 4.524], [-0.976, 1.456, 4.523], [-3.253, 2.754, 4.523], [-0.745, 4.438, 4.514], [-3.469, 5.76, 4.522], [-4.978, -0.023, 5.288], [-7.482, -4.304, 5.292], [-2.483, 4.32, 5.296], [-2.502, 1.454, 5.884], [-4.983, -2.888, 5.903], [0.014, 5.762, 5.882], [-1.714, 5.621, 6.721], [-4.254, -1.294, 6.729], [-6.711, 3.022, 6.759], [-1.527, 0.037, 6.766], [-6.516, 0.008, 6.78], [-4.008, 4.303, 6.798], [-6.691, -2.997, 6.808], [-1.759, 2.998, 6.815], [-4.202, 1.328, 6.82], [-2.491, 7.181, 7.459], [-5.0, 2.876, 7.558], [-0.011, 2.897, 7.586], [-7.405, 4.314, 8.127], [-5.066, 0.011, 8.133], [-2.483, 4.36, 8.145], [-3.278, 5.915, 8.892], [-0.953, 7.285, 8.967], [-3.345, -0.136, 8.978], [-0.677, 1.609, 8.99], [-5.749, 1.607, 9.017], [-0.786, 4.239, 9.045], [-5.963, -1.381, 9.114], [-5.663, 4.188, 9.139], [-3.401, 2.896, 9.211], [-2.411, 1.364, 9.459], [-0.015, 5.808, 9.895], [-5.081, -2.831, 9.918], [-2.654, -1.399, 10.246], [-4.912, 2.77, 10.449], [-0.035, 2.961, 10.515], [-1.964, 0.422, 11.131], [-1.366, 6.33, 11.231], [-6.694, -2.936, 11.268], [-6.873, 0.191, 11.295], [-3.922, 6.282, 11.32], [-6.497, 2.751, 11.417], [-4.438, 1.222, 11.524], [-1.671, 3.21, 11.528], [-0.238, 8.469, 12.118], [-4.024, 3.642, 12.24], [-2.488, 5.025, 12.309], [-2.842, 1.879, 12.515], [-6.104, 1.062, 12.897], [-6.132, -2.742, 13.802], [-2.516, -0.803, 13.993], [-4.818, 3.585, 14.271], [-1.149, 5.786, 14.563], [-1.115, 1.23, 14.576], [-4.934, -0.718, 14.669], [-0.029, 3.557, 15.281], [-7.266, 3.504, 15.324], [-3.66, 5.634, 15.386], [-3.679, 1.465, 15.45], [-6.145, 1.398, 16.488], [-2.408, 3.547, 16.518], [-6.146, -2.933, 16.512], [-2.406, -0.756, 16.561], [-4.921, -0.764, 17.393], [-1.146, 1.378, 17.422], [-4.902, 3.556, 17.451], [-1.15, 5.719, 17.399], [-3.653, 1.403, 18.478], [-7.397, -0.76, 18.451], [-3.65, 5.706, 18.472], [-7.382, 3.548, 18.484], [-6.141, -2.918, 19.432], [-2.411, -0.768, 19.432], [-6.147, 1.393, 19.434], [-2.404, 3.56, 19.434], [-4.899, -0.759, 20.456], [-1.163, 1.395, 20.452], [-4.898, 3.552, 20.464], [-1.16, 5.714, 20.462], [-7.402, 3.547, 21.448], [-3.636, 5.705, 21.451], [-7.41, -0.753, 21.43], [-3.642, 1.405, 21.442]]}, "structure_relaxed_in_r2scan": {"lattice_angstrom": [[0.0, 8.633, 0.0], [-7.476, -4.317, 0.0], [1.367, -1.433, 37.129]], "species": ["Ru", "Ru", "Ru", "Ru", "Hf", "Hf", "Hf", "Hf", "Ru", "Ru", "Ru", "Ru", "Ga", "Ga", "Hf", "Hf", "Hf", "Hf", "Hf", "Hf", "Ga", "O", "O", "O", "O", "O", "O", "O", "O", "O", "Ga", "Ga", "Ga", "Ga", "Ga", "Ga", "O", "O", "O", "O", "O", "O", "O", "O", "O", "Ga", "Ga", "Ga", "Ga", "Ga", "Ga", "O", "O", "O", "O", "O", "O", "O", "O", "O", "Ga", "Ga", "Ga", "Ga", "Ga", "Ga", "O", "O", "O", "O", "O", "O", "O", "O", "O", "Ga", "Ga", "Ga", "Ga", "Ga", "Ga", "O", "O", "O", "O", "O", "O", "O", "O", "O", "Ga", "Ga", "Ga", "Ga", "Ga", "Ga", "O", "O", "O", "O", "O", "O", "O", "O", "O", "Ga", "Ga", "Ga", "Ga", "Ga", "Ga", "O", "O", "O", "O", "O", "O", "O", "O", "O", "Ga", "Ga", "Ga", "Ga", "Ga", "Ga", "O", "O", "O", "O", "O", "O", "O", "O", "O", "Ga", "Ga", "Ga", "Ga", "Ga", "Ga", "O", "O", "O", "O", "O", "O", "O", "O", "O", "Ga", "Ga", "Ga", "Ga", "Ga", "Ga", "O", "O", "O", "O", "O", "O", "O", "O", "Hf", "O", "Hf", "Hf", "Hf", "Ga", "Ga", "Ru", "Ru", "Ru", "Ru", "Hf", "Hf", "Hf", "Hf", "Ru", "Ru", "Ru", "Ru", "Hf", "Hf", "Hf", "Hf", "Ru", "Ru", "Ru", "Ru", "Hf", "Hf", "Hf", "Hf", "Ru", "Ru", "Ru", "Ru", "Hf", "Hf", "Hf", "Hf"], "cartesian_positions_angstrom": [[-0.102, 2.79, -14.864], [-0.092, 7.114, -14.775], [-3.855, 0.641, -14.699], [-3.85, 4.952, -14.707], [-6.316, 0.69, -13.736], [-2.628, 2.789, -13.684], [-2.565, 7.118, -13.696], [-6.31, 4.9, -13.682], [-1.331, 4.965, -12.804], [-5.073, -1.564, -12.77], [-1.418, 0.645, -12.72], [-4.971, 2.824, -12.386], [-0.076, 2.795, -12.406], [-0.05, 7.184, -12.054], [-3.91, 0.475, -11.708], [-3.662, 5.034, -11.654], [-7.14, 0.433, -10.638], [-6.434, -2.993, -10.499], [-1.824, 2.422, -10.469], [-2.038, 7.242, -10.215], [-5.058, 2.779, -9.95], [-3.198, 5.572, -9.611], [-3.47, 0.011, -9.632], [-0.794, 1.066, -9.308], [-0.94, 4.071, -9.204], [-5.956, 1.257, -8.966], [-5.719, -1.738, -9.007], [-5.821, 4.265, -8.902], [-0.759, 6.912, -8.75], [-3.213, 2.686, -8.844], [-4.89, -0.186, -8.315], [-2.515, 4.412, -8.205], [-0.065, 8.516, -8.009], [-5.12, -2.935, -7.618], [-7.387, 1.388, -7.524], [-2.563, 1.548, -7.418], [-4.176, -1.373, -6.906], [-1.627, 0.031, -6.813], [-4.023, 4.353, -6.813], [-1.726, 5.58, -6.765], [-6.496, -0.072, -6.738], [-4.275, 1.274, -6.748], [-6.783, -3.064, -6.696], [-1.713, 3.013, -6.679], [-6.74, 2.962, -6.63], [0.006, 2.857, -5.891], [-2.514, -1.459, -5.936], [-4.971, 2.891, -5.905], [-5.007, 0.014, -5.344], [-7.454, -4.329, -5.224], [-2.467, 4.323, -5.321], [-3.264, -0.133, -4.524], [-0.759, 1.552, -4.472], [-3.467, 2.88, -4.522], [-5.716, 4.186, -4.477], [-3.253, 5.885, -4.52], [-5.947, -1.454, -4.516], [-0.748, 4.187, -4.472], [-5.741, 1.568, -4.481], [-1.001, 7.191, -4.504], [-2.492, 1.439, -3.657], [-4.984, -2.878, -3.657], [0.0, 5.755, -3.657], [0.0, 2.878, -3.064], [-2.492, -1.439, -3.064], [-4.984, 2.878, -3.064], [-6.72, 0.128, -2.24], [-1.736, 2.75, -2.24], [-6.498, -2.878, -2.24], [-1.736, 0.128, -2.24], [-4.228, -1.567, -2.24], [-1.513, 5.755, -2.24], [-4.228, 4.445, -2.24], [-6.72, 2.75, -2.24], [-4.005, 1.439, -2.24], [-4.984, 0.0, -1.417], [-7.476, -4.316, -1.417], [-2.492, 4.316, -1.417], [-2.492, 1.439, -0.823], [-4.984, 5.755, -0.823], [-7.476, 1.439, -0.823], [-0.757, 1.311, 0.0], [-5.741, -1.311, 0.0], [-0.979, 4.316, 0.0], [-3.249, 5.627, 0.0], [-0.757, 7.322, 0.0], [-3.471, 0.0, 0.0], [-5.741, 1.311, 0.0], [-3.249, 3.006, 0.0], [-5.963, 4.316, 0.0], [0.0, 2.878, 0.823], [-2.492, -1.439, 0.823], [-4.984, 2.878, 0.823], [-4.984, 0.0, 1.417], [-7.476, -4.316, 1.417], [-2.492, 4.316, 1.417], [-4.228, 1.567, 2.24], [-6.72, -0.128, 2.24], [-4.005, -1.439, 2.24], [-6.72, -2.75, 2.24], [-1.736, -0.128, 2.24], [-6.498, 2.878, 2.24], [-1.736, 5.884, 2.24], [-4.228, 4.188, 2.24], [-1.513, 2.878, 2.24], [-2.492, 1.439, 3.064], [-4.984, -2.878, 3.064], [0.0, 5.755, 3.064], [0.0, 2.878, 3.657], [-2.492, -1.439, 3.657], [-4.984, 2.878, 3.657], [-5.746, -1.573, 4.477], [-3.251, 0.135, 4.47], [-5.957, 1.435, 4.492], [-0.748, 7.07, 4.474], [-5.738, 4.448, 4.488], [-0.978, 1.448, 4.481], [-3.246, 2.753, 4.482], [-0.748, 4.444, 4.476], [-3.472, 5.752, 4.484], [-4.977, -0.016, 5.305], [-7.482, -4.305, 5.307], [-2.482, 4.318, 5.311], [-2.498, 1.455, 5.889], [-4.984, -2.885, 5.918], [0.019, 5.762, 5.895], [-1.719, 5.624, 6.677], [-4.241, -1.292, 6.695], [-6.704, 3.03, 6.715], [-1.528, 0.018, 6.703], [-6.511, -0.005, 6.741], [-4.006, 4.297, 6.752], [-6.709, -2.994, 6.764], [-1.751, 3.009, 6.761], [-4.215, 1.324, 6.752], [-2.479, 7.177, 7.479], [-4.996, 2.872, 7.57], [-0.019, 2.902, 7.62], [-7.413, 4.316, 8.139], [-5.072, 0.012, 8.145], [-2.486, 4.362, 8.158], [-3.279, 5.921, 8.852], [-0.958, 7.261, 8.913], [-3.332, -0.126, 8.925], [-0.733, 1.589, 8.929], [-5.753, 1.606, 8.954], [-0.789, 4.233, 9.012], [-5.981, -1.401, 9.052], [-5.663, 4.196, 9.061], [-3.431, 2.886, 9.12], [-2.436, 1.378, 9.531], [-0.005, 5.81, 9.922], [-5.166, -2.844, 9.947], [-2.706, -1.392, 10.239], [-4.908, 2.783, 10.455], [-0.057, 2.964, 10.586], [-1.989, 0.386, 11.114], [-1.414, 6.333, 11.208], [-6.747, -2.984, 11.196], [-6.868, 0.198, 11.258], [-3.977, 6.303, 11.274], [-6.551, 2.736, 11.284], [-4.427, 1.216, 11.434], [-1.725, 3.169, 11.471], [-0.29, 8.391, 12.113], [-4.085, 3.669, 12.098], [-2.543, 5.024, 12.285], [-2.9, 1.863, 12.528], [-6.098, 1.056, 12.951], [-6.197, -2.794, 13.8], [-2.606, -0.83, 13.967], [-4.845, 3.468, 14.15], [-1.229, 5.74, 14.544], [-1.19, 1.194, 14.592], [-5.031, -0.778, 14.666], [-0.104, 3.52, 15.201], [-7.319, 3.466, 15.235], [-3.747, 5.606, 15.324], [-3.756, 1.392, 15.414], [-6.218, 1.362, 16.459], [-2.489, 3.5, 16.498], [-6.217, -2.986, 16.493], [-2.485, -0.812, 16.548], [-5.006, -0.81, 17.364], [-1.218, 1.34, 17.38], [-4.975, 3.513, 17.404], [-1.216, 5.668, 17.337], [-3.726, 1.348, 18.453], [-7.473, -0.811, 18.422], [-3.721, 5.672, 18.434], [-7.464, 3.507, 18.439], [-6.21, -2.962, 19.385], [-2.484, -0.811, 19.385], [-6.218, 1.352, 19.374], [-2.476, 3.519, 19.375], [-4.967, -0.8, 20.416], [-1.232, 1.355, 20.411], [-4.965, 3.513, 20.411], [-1.23, 5.674, 20.424], [-7.466, 3.514, 21.38], [-3.709, 5.667, 21.393], [-7.476, -0.799, 21.377], [-3.711, 1.368, 21.376]]}}], "notes_on_the_results": {"notes": ["in cell 1 one or more of the contact's atoms have at least four O neighbours, as in their oxide, which the mixed layer's thickness can miss; the barrier is that of this reacted interface", "at electron barriers under 0.27 eV the Fermi level is inside r²SCAN's own conduction band, whose electrons may hold the barrier up", "in its cell the two crystals have mixed, so the interface isn't abrupt: the barrier there is that of the mixed layer found, and not of the contact's own crystal and face, and the interface energy includes the heat of that reaction, as far as this thin cell and short search let it go", "the search could add or remove atoms at the chemical potentials given, as if from a reservoir, and the interface energy includes what that gained; had the two crystals been their only source, with pure elements left over, the same cells would give 0.92 J/m², or less if those elements reacted in turn"]}, "run_times": ["structure search with the learned potential PET-MAD (203 atoms): 1,397 s on 16 vCPUs (AMD EPYC).", "r²SCAN relaxation in our DFT code (203 atoms): 587 s on 16 vCPUs (Intel Xeon).", "r²SCAN single point in our DFT code (203 atoms): 6,836 s on 16 vCPUs (Intel Xeon)."]}